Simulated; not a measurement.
{"formula": "MgCoNi14", "space_group": "Amm2", "property": "relaxed structure and formation energy", "method": {"name": "r²SCAN", "program": "dft", "known_error": "On magnetic metals in our tests, it missed measured formation enthalpies by 0.08 eV per atom and volumes by 2% on average. Its competing phases and elements may have used any of our builds. Put on one zero, their energies agreed within 0.13 meV per atom in nine of ten, but about one magnetic run in fifty ended in another state."}, "notes": ["A learned potential took the relaxation's first steps, and DFT finished it. No distortion of lower symmetry was looked for, except any that an order of spins or orbitals brings, so the crystal may be unstable against one.", "The hull is built from a list of measured and predicted phases of these elements, in the same method. Most of those were relaxed by a learned potential and then loosely by DFT, which in a few left the potential's cell as it was.", "In our tests the cohesive energies of 22 transition metals missed by 0.4 eV per atom on average, and a compound carries its elements' errors in proportion.", "The states at the Fermi level are averaged over about 0.1 eV.", "A label such as Ni1 counts that element's sites, in the structure's order.", "The formation energy is relative to hcp Mg, ferromagnetic fcc Co (lower in r²SCAN than its usual form) and ferromagnetic fcc Ni.", "Our list of phases has no other structure of this formula, so none was compared.", "r²SCAN puts the magnetic metals Cr, Fe and Co too low in energy beside many of their compounds, so one that has been made can seem unstable, most of all where that element is among its competing phases. In our tests, the formation energies of CoSb, Co₂P, Zr₂Co, HfCo₂, FeGe, FeSi and Cr₃Si lay about 0.1 to 0.2 eV per atom above measured ones, but those of Pt's alloys with Cr or Fe (CrPt₃, FePt, FePt₃ and Fe₃Pt) lay about as far below.", "r²SCAN can give a metal moments that are too large, or that the real one lacks, and can choose the wrong order."], "values": {"formation_energy_eV_per_atom": 0.033, "energy_above_hull_meV_per_atom": 68, "cohesive_energy_eV_per_atom": 4.44, "band_gap_eV": 0.0, "states_at_fermi_level_per_eV_per_atom": 1.1, "unenhanced_sommerfeld_coefficient_mJ_per_K2_per_mol_of_atoms": 2.6, "density_g_per_cm3": 8.68, "volume_Å3_per_atom": 10.82, "magnetic_order": "ferromagnetic", "kind_of_order_is_decided_in_this_method": true, "net_moment_μB_per_formula_unit": 11.05, "dimensions_of_bonding": 3, "is_polar": true, "nearest_neighbours_Å": {"Co–Ni": 2.44, "Ni–Ni": 2.45, "Mg–Ni": 2.48}, "neighbours": {"Mg": "10 Ni (4 at 2.48, 2 at 2.51 and 4 at 2.53 Å) and 2 Co at 2.48 Å [anticuboctahedron]", "Co": "10 Ni at 2.44 to 2.51 Å and 2 Mg at 2.48 Å [anticuboctahedron]", "Ni1, Ni2 and Ni6": "12 Ni at 2.45 to 2.51 Å [anticuboctahedron]", "Ni3": "1 Co at 2.44 Å and 11 Ni at 2.47 to 2.51 Å [cuboctahedron]", "Ni4": "11 Ni at 2.45 to 2.52 Å and 1 Mg at 2.51 Å [cuboctahedron]", "Ni5": "8 Ni at 2.47 to 2.52 Å, 2 Co at 2.47 and 2.49 Å and 2 Mg at 2.48 Å [anticuboctahedron]", "Ni7": "10 Ni at 2.45 to 2.52 Å, 1 Co at 2.51 Å and 1 Mg at 2.53 Å [cuboctahedron]"}, "lowest_mixture_of_other_formulas": [{"formula": "CoNi8", "space_group": "I4/mmm", "share_of_atoms": 0.562, "formation_energy_eV_per_atom": -0.007, "structure_is_from": "Alexandria"}, {"formula": "Ni", "share_of_atoms": 0.25}, {"formula": "MgNi2", "space_group": "P6_3/mmc", "share_of_atoms": 0.188, "formation_energy_eV_per_atom": -0.167, "structure_is_from": "the Materials Project"}], "energy_above_that_mixture_meV_per_atom": 68}, "structure": {"cell": {"a": 8.126, "b": 4.966, "c": 8.582}, "sites": [["Mg", "2a", 0, 0, 0], ["Co", "2a", 0, 0, 0.4999], ["Ni", "2b", 0.5, 0, 0.3316], ["Ni", "2b", 0.5, 0, 0.8304], ["Ni", "4c", 0.2461, 0, 0.6637], ["Ni", "4c", 0.255, 0, 0.1657], ["Ni", "4d", 0, 0.2495, 0.2506], ["Ni", "4e", 0.5, 0.2487, 0.5827], ["Ni", "8f", 0.2537, 0.2465, 0.4136]], "relaxed_in": "r²SCAN", "before_relaxation": {"source": "a calculated one from the Alexandria database", "space_group": "Amm2", "cell": {"a": 8.201, "b": 5.023, "c": 8.677}, "sites": [["Mg", "2a", 0, 0, 0], ["Co", "2a", 0, 0, 0.4993], ["Ni", "2b", 0.5, 0, 0.3341], ["Ni", "2b", 0.5, 0, 0.8333], ["Ni", "4c", 0.2462, 0, 0.6663], ["Ni", "4c", 0.2551, 0, 0.1689], ["Ni", "4d", 0, 0.2495, 0.2499], ["Ni", "4e", 0.5, 0.2492, 0.5844], ["Ni", "8f", 0.2535, 0.246, 0.4161]]}}, "run_times": {"relaxation_and_ground_state": ["The learned potential PET-OMat, first guess at the structure, which DFT may not use (16 atoms): 9 s on 4 vCPUs (AMD EPYC).", "r²SCAN single point, 2 runs (16 atoms): 74 s (48 k-points, spin-polarised) and 75 s (256 k-points, light settings) on 4 vCPUs (Intel Xeon).", "r²SCAN single point, 52 runs (spin-polarised): from 22 s (16 atoms, 256 k-points, light settings) to 3.4 min (32 atoms, 128 k-points, light settings) on 16 vCPUs, summing to 55 min.", "r²SCAN relaxation, 3 runs (spin-polarised, 5 steps): from 79 s (16 atoms, 256 k-points) to 3.0 min (32 atoms, 128 k-points) on 16 vCPUs (Intel Xeon), summing to 5.6 min.", "r²SCAN single point, with its SCF unconverged (32 atoms, 128 k-points, spin-polarised, light settings): 15 min on 16 vCPUs (Intel Xeon).", "r²SCAN single point (32 atoms, 128 k-points, spin-polarised, light settings): 19 min on 32 vCPUs (Intel Xeon).", "r²SCAN single point with band energies (16 atoms, 1,200 k-points, bands at 219 k-points, spin-polarised): 5.7 min on 16 vCPUs (Intel Xeon).", "Together these used 32 vCPU-hours."]}}